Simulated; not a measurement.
{"step": "MoH2Cp2* → MoH2(cyclo[CCHCHCHCH])(Cp)* + H*", "covered_by": "NH*, 18 in the cell, or 10.8 a nm²", "abbreviations": {"Cp": "cyclopentadienyl, C5H5"}, "face": "Mo(321)", "about": "Part of a network of reactions for the thermal atomic layer deposition of Mo on itself. The slab was cut from the crystal at rev-vdW-DF2's lattice (a = 3.149 Å), and is 8.2 Å thick, with its lowest 45% of atoms held. It has narrow (110) terraces, between close-packed steps. In rev-vdW-DF2's tests of this slab with Cl, CO and an adatom, a finer k-mesh than the energies' moved an energy of adsorption by up to 0.02 eV (0.9%), a wider cell (where the site was the same) by 0.010 eV (0.5%), and more held layers by 0.007 eV (0.4%), where the percentages are of those energies' mean size.", "method": "Plane-wave PAW DFT in our DFT code. rev-vdW-DF2 made the structures and vibrations, from starts that learned potentials proposed, and r²SCAN+rVV10, optB88-vdW and RPBE are single points on those structures. optB88-vdW is close kin to rev-vdW-DF2, so their agreement shows little. RPBE has no dispersion, so it binds large fragments too weakly, to the slab and to each other. A star marks what is adsorbed. Energies are electronic, with no zero-point energy unless they say so. PET-MAD ran with D3 dispersion. The slab is Mo99, with its lowest 45 atoms held, in a cell of 1.67 nm² by 27.5 Å, with a dipole correction. Its k-mesh is 2×2 shifted for structures and 2×2 shifted for energies, which are extrapolated from a Gaussian smearing of 0.2 eV. Each energy had a search for lower electronic states. rev-vdW-DF2's also tested for a magnet, and the other methods have spin only where it found one. In a bond or a structure the slab's atoms are marked (s) and the layer's (l), and z is from the slab's highest atom under the layer alone. Atoms count as bonded within 1.22 times the sum of their covalent radii plus 0.1 Å, and hollows of different stacking aren't told apart. Wavenumbers are with the slab held still, so by the reduced mass the stretch of a bond to one of its atoms is too low, by up to about half where that atom is much the lighter. The layer is held still too, so the stretch of a heavy atom's bond to one of its light atoms can be several times too low. The layer's copies are spectators, and whatever the equation names is added to them. Every structure has that same count, which stay whole on the slab but are arranged anew, and its energy is taken against the layer alone, as its own search arranged it, which needn't be the lowest way. What is added can squeeze the spectators into the rest of a small cell, which can cost more than on a wide face at this coverage. Only a metal atom that is added, bare or in a complex, may bond to spectators, and not if one of its ligands is their like. Any other bond to one counts as another species, and so as another step. Whether such a layer would form, or last at a process's temperature, isn't tested here. Each reactant and product is at its lowest found, in a cell of its own with the whole layer. But MoH2Cp2* was sought by landing the free molecule, so a lower form may lie behind a barrier. A path may pass through such a form, and the values still count from the given one.", "the_layer_alone_in_rev-vdW-DF2": {"copies_by_their_bonds": {"N to 3 Mo": 18}}, "search": "The learned potential PET-MAD began 18 scans and 40 guesses with the bonds half made, tried tops in 64 further arrangements of the spectators, and refined the lowest. DFT tried 3 of its lowest paths, and a lower one may exist. Moves between sites, of the spectators too, are taken to be faster than the step.", "known_errors": ["Against 15 barriers of small molecules on Ru, Rh, Ir and NiAl, derived from measurements (three are those of functionals that match molecular beams, one of them RPBE), the mean absolute error was 0.41 eV (46% of the mean size) in rev-vdW-DF2, 0.50 (55%) in r²SCAN+rVV10, 0.35 (39%) in optB88-vdW and 0.16 (18%) in RPBE. On average rev-vdW-DF2 put the 7 from the gas 0.56 eV (77%) too low, the 5 splittings on the surface 0.29 eV (31%) too low and the 3 recombinations 0.28 eV (22%) too high. In rev-vdW-DF2, 29 differences between them of over 0.2 eV (0.87 on average) were 58% off, and 86% had the right sign. So rev-vdW-DF2 missed our pass mark (0.2 eV and 25%, with differences under 50% off and 85% right in sign). RPBE met it. Trends between faces are barely tested. No measured case had a halogen, a precursor or a large ligand, or was on Mo or a silicide.", "In all 26 whole reactions that were checked against tabulated enthalpies (of metal halides, carbonyls and RuO₄), all four methods put the way from the gaseous precursor to the film too far uphill, by a mean 1.6 to 1.9 eV a molecule (47% to 57% of the mean size). Their spread doesn't show this error, and how it's shared among the steps is unknown.", "That check is of clean faces. Among spectators only two values were checked, water's binding among O on Ru and CO's barrier to burning among O on Rh (with 0.44 of a layer, against the measured 0.5), and the mean absolute error was 0.18 eV (20% of the mean size) in rev-vdW-DF2, 0.33 (37%) in r²SCAN+rVV10, 0.18 (21%) in optB88-vdW and 0.27 (30%) in RPBE. These are too few for a pass.", "A lower arrangement may exist. A fragment that is no step's reactant has seldom had such a start.", "Of 161 random states and tops on covered faces, a search twice as long from another seed found one lower by over 0.1 eV for 29 (18%), by 1.12 eV at most, and only a higher one for 25. It found one for 1 of the 2 that had none.", "In 14 random cases with no spin in the narrower cells, VASP's r²SCAN+rVV10 gave the saddles' heights over their two ends within 0.008 eV of this program's on average (1.0% of their mean size), and 0.04 eV at worst."], "outcome": "The top is a saddle that was converged on DFT's forces, with a negative curvature along its mode. DFT relaxations from its two sides gave the structures before and after it. Those could stop at 0.05 eV/Å, so either may be a shelf and no true minimum.", "top_above_the_reactants_eV": {"covered": {"rev-vdW-DF2": 0.97, "r²SCAN+rVV10": 0.67, "optB88-vdW": 1.36, "RPBE": 3.0, "range": "2.33 eV, 155% of their mean size (0.69 eV without RPBE)"}, "clean": {"rev-vdW-DF2": 0.39, "r²SCAN+rVV10": 0.44, "optB88-vdW": 0.57, "RPBE": 0.81}}, "top_above_the_free_molecule_eV": {"covered": {"rev-vdW-DF2": 0.46, "r²SCAN+rVV10": 0.07, "optB88-vdW": 0.71, "RPBE": 3.19, "range": "3.12 eV, 282% of their mean size (0.64 eV without RPBE)", "signs": "agree"}, "clean": {"rev-vdW-DF2": -4.17, "r²SCAN+rVV10": -4.63, "optB88-vdW": -3.74, "RPBE": -1.39}}, "rise_of_the_top_from_the_clean_face_eV": {"rev-vdW-DF2": 4.63, "r²SCAN+rVV10": 4.7, "optB88-vdW": 4.45, "RPBE": 4.57, "range": "0.25 eV, 5% of their mean size (0.25 eV without RPBE)", "signs": "agree"}, "rates": {"about": "By transition-state theory, at kT/h over the highest in free energy of the top and the two sides, with no tunnelling, diffusion or count of equivalent paths. Where two fragments meet, a constant is per site, and is to be multiplied by both coverages. The adsorbate's atoms vibrate harmonically on a rigid slab, with imaginary modes and those under 50 cm⁻¹ raised to that, which understates the entropy of what is loosely bound. They leave out the layer's own vibrations and the entropy of its arrangements. The products apart have no energy here, so no rise to them is counted.", "°C": [200, 300, 400], "forward": {"rev-vdW-DF2_zero_point_change_to_the_top_eV": -0.35, "rev-vdW-DF2_prefactor_over_the_top_at_300_°C_per_s": "1.4e+11", "log10_rate_constant_per_s": {"rev-vdW-DF2": [4.5, 5.7, 6.6], "r²SCAN+rVV10": [7.6, 8.3, 8.8], "optB88-vdW": [0.4, 2.3, 3.7], "RPBE": [-17.1, -12.1, -8.6], "range": [24.7, 20.4, 17.4], "range_without_RPBE": [7.2, 6.0, 5.1]}}, "from_the_gas": {"about": "Of an ideal gas that is trapped at every collision, and then either leaves or takes this step, on 15 sites a nm². It assumes a free way to where the path begins, which may be a ready hole in the layer, so the real chance may be orders of magnitude lower.", "collisions_per_site_and_s_at_10_Pa": [5300.0, 4900.0, 4500.0], "log10_chance_per_collision_if_the_way_in_is_free": {"rev-vdW-DF2": [-7.6, -7.1, -6.7], "r²SCAN+rVV10": [-3.4, -3.7, -3.8], "optB88-vdW": [-10.3, -9.3, -8.6], "RPBE": [-36.6, -31.1, -27.1], "range": [33.2, 27.4, 23.3], "range_without_RPBE": [6.9, 5.6, 4.8]}}}, "in_rev-vdW-DF2": {"apart": {"MoH2Cp2*": "it lies clear of the slab"}, "along_the_path": {"before": {"eV_against_the_top_on_the_structures_mesh": -0.13, "parting_C20–H21_Å": 1.18, "bonded": "Mo to 6 Mo; C to 2 Mo (×2); H to 1 Mo (×2); C to 1 Mo; H to 2 Mo; H to 3 Mo"}, "top": {"eV_against_the_top_on_the_structures_mesh": 0.0, "parting_C20–H21_Å": 1.49, "bonded": "Mo to 6 Mo; C to 2 Mo (×2); H to 1 Mo (×2); C to 1 Mo; H to 2 Mo; H to 3 Mo"}, "after": {"eV_against_the_top_on_the_structures_mesh": -0.66, "parting_C20–H21_Å": 2.77, "bonded": "Mo to 6 Mo; C to 2 Mo (×3); H to 1 Mo; H to 2 Mo (×2); H to 3 Mo"}}, "at_the_top": {"bonds_to_the_slab_Å": {"Mo1–Mo(s)": [2.66, 2.67, 2.82, 3.11, 3.14, 3.32], "C2–Mo(s)": [2.33, 2.61], "C10–Mo(s)": [2.28, 2.31], "H11–Mo(s)": [2.0], "C20–Mo(s)": [2.28], "H21–Mo(s)": [1.81], "H22–Mo(s)": [1.87, 2.13], "H23–Mo(s)": [1.96, 2.03, 2.1]}, "own_bonds_Å": {"Mo1–C4": 2.44, "C2–C4": 1.49, "Mo1–C6": 2.3, "C4–C6": 1.42, "Mo1–C8": 2.51, "C6–C8": 1.41, "C2–C10": 1.52, "C8–C10": 1.47, "C10–H11": 1.17, "C12–C14": 1.39, "C14–C16": 1.43, "C16–C18": 1.39, "Mo1–C20": 2.3, "C12–C20": 1.46, "C18–C20": 1.45, "Mo1–H22": 1.82, "Mo1–H23": 2.01}, "bader_charge_e": -1.78, "bader_charges_e": {"Mo1": 0.71, "C2": -0.29, "C4": -0.14, "C6": -0.15, "C8": -0.12, "C10": -0.35, "C12": -0.09, "C14": -0.06, "C16": -0.07, "C18": -0.08, "C20": -0.42}, "work_function_eV": {"the_layer_alone": 2.89, "with_it": 3.64}, "wavenumbers_cm-1": "807i 66 90 128 137 153 162 182 195 215 222 225 265 278 285 372 439 483 564 581 609 685 702 720 742 752 781 794 800 806 820 822 831 858 879 889 925 961 975 981 1031 1042 1047 1077 1090 1107 1131 1133 1153 1181 1259 1264 1286 1332 1366 1379 1384 1388 1450 1581 2196 2910 3076 3094 3094 3105 3117 3125 3150", "to_the_nearest_spectators_Å": ["H13–H(l) 1.91", "H13–H(l) 2.08", "H22–N(l) 2.25"], "structure_Å": "Mo1 0.00 0.00 0.86; C2 0.90 2.89 1.33; H3 1.38 3.82 1.69; C4 1.26 1.68 2.11; H5 2.28 1.43 2.42; C6 0.13 1.20 2.82; H7 0.14 0.46 3.62; C8 -1.01 1.82 2.27; H9 -2.02 1.64 2.62; C10 -0.62 2.94 1.40; H11 -0.95 4.01 1.75; C12 -1.94 -1.28 2.76; H13 -2.88 -1.08 2.25; C14 -1.73 -1.23 4.13; H15 -2.43 -0.87 4.88; C16 -0.41 -1.73 4.39; H17 0.06 -1.78 5.38; C18 0.18 -2.09 3.19; H19 1.18 -2.48 3.05; C20 -0.74 -1.79 2.10; H21 -1.43 -2.94 1.45; H22 1.74 0.35 0.45; H23 -1.37 -0.96 -0.24; Mo(s) 2.04 0.95 -1.58; Mo(s) -0.28 -0.42 -1.76; Mo(s) -0.04 2.64 -0.79; Mo(s) -2.26 1.23 -0.94; Mo(s) -0.32 -2.68 0.05; Mo(s) 2.05 -1.42 -0.05; Mo(s) 2.23 3.84 -0.70; Mo(s) -2.06 4.18 0.09; Mo(s) -2.52 -1.81 -1.78; H(l) -3.43 0.61 1.56; H(l) -3.97 -2.15 0.84; N(l) 3.22 1.94 -0.16"}}, "notes": ["MoH2Cp2* is bound differently on the clean face (Mo to 6 Mo; C to 1 Mo (×3); C to 3 Mo (×2); C to 2 Mo; H to 1 Mo (×2)), so the two faces' values are of unlike states.", "In RPBE the reactant lies above the free molecule at this structure, so barriers and rates from that state mean little there."], "doubts": ["Some of these results are doubtful; see the notes after them."], "notes_on_the_results": {"doubts": ["MoH2Cp2* has a pose 0.19 eV lower in rev-vdW-DF2 that counts as broken, though its Mo–H distance is only 2.47 Å, so its energy depends on where a bond is taken to end.", "In rev-vdW-DF2 1 of 2 starts of MoH2Cp2* didn't stay as they were. The lowest of those became MoHCp2* + H*, 0.19 eV below the given state, which may be short-lived.", "MoH2Cp2* on the clean face has a ring that lies on the slab, and holds its Mo by only one carbon, so it's well on the way to splitting.", "On PET-MAD 18 of 112 starts of MoH2Cp2* on the clean face broke up, so it may split as it lands. Its state is only the lowest that stayed whole."]}, "run_times": ["a search for a fragment's layers with the learned potential PET-MAD (171 atoms): 4,834 s on 16 vCPUs (Intel Xeon).", "anneals by molecular dynamics, and relaxations with a learned potential, and not DFT (135 atoms): 93 s on one shared H100.", "relaxations with a learned potential, and not DFT (135 atoms): 2 s on one shared H100.", "rev-vdW-DF2 relaxation of a slab in our DFT code, 4 runs (135 atoms): 174 to 371 s each on 16 vCPUs (AMD EPYC, Intel Xeon).", "rev-vdW-DF2 single point on a slab in our DFT code, with a search for lower electronic states, 4 runs (135 to 158 atoms): 76 to 890 s each on 16 vCPUs (AMD EPYC, Intel Xeon).", "a search for a fragment's poses with the learned potential PET-MAD (122 atoms): 1,407 s on 16 vCPUs (AMD EPYC).", "a search for a step's saddles with the learned potential PET-MAD, 2 runs (122 to 158 atoms): 1,112 to 3,820 s each on 16 vCPUs (AMD EPYC, Intel Xeon).", "a search for a fragment's poses among spectators with the learned potential PET-MAD (158 atoms): 1,322 s on 16 vCPUs (AMD EPYC).", "rev-vdW-DF2 search for a saddle and its ends in our DFT code, with the learned potential PET-MAD choosing the steps (158 atoms): 2,165 s on 16 vCPUs (AMD EPYC).", "r²SCAN+rVV10 single point on a slab in our DFT code, with a search for lower electronic states, 2 runs (135 to 158 atoms): 526 to 942 s each on 16 vCPUs (AMD EPYC, Intel Xeon).", "optB88-vdW single point on a slab in our DFT code, with a search for lower electronic states, 2 runs (135 to 158 atoms): 135 to 161 s each on 16 vCPUs (Intel Xeon).", "RPBE single point on a slab in our DFT code, with a search for lower electronic states, 2 runs (135 to 158 atoms): 127 to 176 s each on 16 vCPUs (Intel Xeon).", "rev-vdW-DF2 force constants of an adsorbate by finite differences in our DFT code, 4 runs (158 atoms): 1,313 to 2,052 s each on 16 vCPUs (AMD EPYC, Intel Xeon)."]}